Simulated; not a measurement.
{"formula": "C3H5N5", "space_group": "P2_1/c", "property": "spin–orbit splittings at the band edges", "method": {"name": "r²SCAN with spin–orbit coupling", "program": "dft", "known_error": "In our tests on 11 semiconductors with no atom heavier than tellurium, r²SCAN's split-off energies were typically 5% under the measured ones (in Carrier and Wei, arXiv:cond-mat/0403409), while its gaps are usually too narrow, and its spin splittings have had only one test against measurement (Sakano et al., arXiv:1205.3005)."}, "notes": ["The bands, and so the gap, were made self-consistent with spin–orbit coupling, with no atom moved.", "The crystal has an inversion, which with time reversal keeps every level twofold, so no band's spins are split.", "The remaining notes are on the crystal's structure and ground state.", "In a crystal of molecules, the gap in r²SCAN+rVV10 was typically 35 to 45% narrower than by G₀W₀ in our tests."], "caution": "The crystal's structure or ground state is in some doubt; see the notes after the results.", "values": {"r²SCAN_gap_without_the_coupling_eV": 3.85, "r²SCAN_gap_with_the_coupling_eV": 3.85, "valence_top_at": "Γ", "conduction_bottom_at": "Γ", "valence_spin_splitting_meV": 0, "valence_spin_splitting_coefficient_α_eV_Å": 0, "conduction_spin_splitting_meV": 0, "conduction_spin_splitting_coefficient_α_eV_Å": 0}, "structure": {"cell": {"a": 7.07, "b": 6.71, "c": 10.103, "beta": 111.02}, "sites": [["C", "4e", 0.1444, 0.1107, 0.337], ["C", "4e", 0.2457, 0.1992, 0.9206], ["C", "4e", 0.3333, 0.0384, 0.5731], ["H", "4e", -0.018, 0.1284, 0.2826], ["H", "4e", 0.1328, 0.1048, 0.9401], ["H", "4e", 0.2134, 0.0602, 0.2619], ["H", "4e", 0.3243, 0.1135, 0.8644], ["H", "4e", 0.4548, 0.1849, 0.1432], ["N", "4e", 0.1542, 0.7223, 0.9714], ["N", "4e", 0.1915, 0.5299, 0.9543], ["N", "4e", 0.2662, 0.7345, 0.6004], ["N", "4e", 0.3819, 0.6061, 0.1691], ["N", "4e", 0.3919, 0.2245, 0.5566]], "relaxed_in": "r²SCAN+rVV10", "starting_structure": "a measured one from the Crystallography Open Database"}, "ground_state": {"method": "r²SCAN+rVV10", "program": "dft", "energy_above_hull_meV_per_atom": 299, "magnetic_order": "none"}, "notes_on_the_results": {"notes": ["Without the coupling, neither edge is a threefold level that lies clear of the other bands, so no split-off energy is given.", "The remaining notes are on the crystal's structure and ground state.", "Its volume ends 8% smaller than in the measured structure from which it began. The calculation leaves out thermal and zero-point expansion.", "Another structure of this formula, a measured one (COD 2214190) in space group P2_1/c too, made of separate C₃H₅N₅ molecules whose atoms are bonded differently, lies 251 meV per atom below the crystal."]}, "run_times": {"this_property": ["r²SCAN single point, 2 runs (52 atoms): 7 s (24 k-points) and 11 s (90 k-points) on 16 vCPUs (AMD EPYC).", "r²SCAN single point with band energies, 2 runs (52 atoms, 24 k-points): 7 s (bands at 5 k-points) and 57 s (bands at 73 k-points) on 16 vCPUs.", "r²SCAN+SOC single point with band energies (52 atoms, 24 k-points, with a search for the band edges over many further k-points): 19 s on 16 vCPUs (AMD EPYC).", "Together these used 27 vCPU-minutes."]}}